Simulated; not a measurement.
{"formula": "C26H29NO6", "space_group": "P1", "property": "band gap", "method": {"name": "HSE06, without phonons or spin–orbit coupling, but for the values that name the coupling", "program": "dft", "known_error": "In our tests on crystals of molecules or rare-gas atoms, HSE06's gap was 2 to 4.6 eV narrower than our G₀W₀'s and 3.8 narrower than one measured band gap, though 0.3 above one edge of absorption."}, "notes": ["Coordinates of k are in the reciprocal axes of the conventional cell."], "structure": {"cell": {"a": 6.522, "b": 7.715, "c": 10.804, "alpha": 73.03, "beta": 86.13, "gamma": 87.87}, "sites": [["C", "1a", 0, 0, 0], ["C", "1a", 0.0006, 0.6821, 0.9921], ["C", "1a", 0.1103, 0.2274, 0.8123], ["C", "1a", 0.1171, 0.0429, 0.8709], ["C", "1a", 0.1376, 0.9452, 0.1151], ["C", "1a", 0.1428, 0.7213, 0.8679], ["C", "1a", 0.1839, 0.9195, 0.8062], ["C", "1a", 0.1983, 0.3011, 0.6879], ["C", "1a", 0.2275, 0.4513, 0.1385], ["C", "1a", 0.2595, 0.7725, 0.1207], ["C", "1a", 0.2673, -0.0094, 0.6797], ["C", "1a", 0.2781, 0.1773, 0.6234], ["C", "1a", 0.5021, 0.0324, 0.3419], ["C", "1a", 0.5241, 0.8597, 0.4272], ["C", "1a", 0.627, 0.0699, 0.8751], ["C", "1a", 0.6564, 0.1592, 0.324], ["C", "1a", 0.6614, 0.1779, 0.967], ["C", "1a", 0.6993, 0.8128, 0.4982], ["C", "1a", 0.7155, 0.9062, 0.8941], ["C", "1a", 0.729, 0.626, 0.5909], ["C", "1a", 0.7431, 0.4804, 0.5193], ["C", "1a", 0.8324, 0.112, 0.3932], ["C", "1a", 0.8525, 0.9402, 0.4802], ["C", "1a", 0.8588, 0.8422, 0.0023], ["C", "1a", 0.8899, 0.183, 0.9907], ["C", "1a", 0.8877, 0.5346, 0.399], ["H", "1a", 0.0001, 0.6102, 0.1915], ["H", "1a", 0.0423, 0.9279, 0.2054], ["H", "1a", 0.0713, 0.6673, 0.7986], ["H", "1a", 0.1164, 0.3492, 0.139], ["H", "1a", 0.1537, 0.5135, 0.5386], ["H", "1a", 0.245, 0.0542, 0.1063], ["H", "1a", 0.286, 0.6418, 0.8872], ["H", "1a", 0.2884, 0.4215, 0.2341], ["H", "1a", 0.3252, 0.9004, 0.6247], ["H", "1a", 0.3354, 0.7217, 0.2116], ["H", "1a", 0.3506, 0.4532, 0.0648], ["H", "1a", 0.3456, 0.2303, 0.5255], ["H", "1a", 0.3748, 0.7921, 0.0398], ["H", "1a", 0.3625, 0.0687, 0.2903], ["H", "1a", 0.4029, 0.7621, 0.4393], ["H", "1a", 0.4427, 0.5592, 0.6608], ["H", "1a", 0.5256, 0.1262, 0.7974], ["H", "1a", 0.5921, 0.1039, 0.063], ["H", "1a", 0.6005, 0.4188, 0.8453], ["H", "1a", 0.591, 0.4611, 0.4896], ["H", "1a", 0.6396, 0.295, 0.2588], ["H", "1a", 0.6895, 0.8222, 0.8316], ["H", "1a", 0.7703, 0.7994, 0.0961], ["H", "1a", 0.7957, 0.3524, 0.5854], ["H", "1a", 0.8719, 0.6241, 0.6383], ["H", "1a", 0.9019, 0.2261, 0.0775], ["H", "1a", 0.9072, 0.5647, 0.9985], ["H", "1a", 0.9533, 0.2094, 0.381], ["H", "1a", 0.9887, 0.905, 0.5355], ["O", "1a", 0.0777, 0.5522, 0.4104], ["O", "1a", 0.2021, 0.4839, 0.6326], ["O", "1a", 0.5725, 0.583, 0.6936], ["O", "1a", 0.5688, 0.3517, 0.9364], ["O", "1a", 0.8124, 0.5623, 0.2905], ["O", "1a", 0.9962, 0.3193, 0.8846], ["N", "1a", 0.1186, 0.6284, 0.114]], "relaxed_in": "r²SCAN+rVV10", "starting_structure": "a measured one from the Crystallography Open Database"}, "values": {"band_gap_eV": 4.6, "gap_type": "direct", "valence_top_at": "zone-boundary point k = (0.5, 0, 0.5)", "conduction_bottom_at": "zone-boundary point k = (0.5, 0, 0.5)", "least_direct_gap_eV": 4.6, "band_gap_with_spin_orbit_eV": 4.6}, "ground_state": {"method": "r²SCAN+rVV10", "program": "dft", "energy_above_hull_meV_per_atom": 175, "band_gap_eV": 3.71, "magnetic_order": "none"}, "notes_on_the_results": {"notes": ["Spin–orbit coupling doesn't change the gap in r²SCAN on this structure, and so is taken not to change HSE06's.", "The remaining notes are on the crystal's structure and ground state.", "Its volume ends 5% smaller than in the measured structure from which it began. The calculation leaves out thermal and zero-point expansion."]}, "run_times": {"this_property": ["HSE06 single point with band energies (62 atoms, 18 k-points, bands at 8 k-points): 85 s on 32 vCPUs (Intel Xeon).", "r²SCAN single point, 2 runs (62 atoms): 11 s (18 k-points) and 20 s (90 k-points) on 16 vCPUs.", "r²SCAN single point with band energies, 2 runs (62 atoms, 18 k-points): 18 s (bands at 31 k-points) and 33 s (bands at 109 k-points) on 16 vCPUs (AMD EPYC).", "r²SCAN+SOC single point with band energies (62 atoms, 18 k-points, with a search for the band edges over many further k-points): 3.0 min on 16 vCPUs (Intel Xeon).", "Together these used 1.9 vCPU-hours.", "Of these, the runs added for a study of the band edges with spin–orbit coupling (methods run: r²SCAN, r²SCAN+SOC) used 70 vCPU-minutes.", "A calculation may also rest on runs that weren't added for it."]}}